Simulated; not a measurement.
{"formula": "La2MnFeSi4", "space_group": "Amm2", "property": "altermagnetism and spin splitting", "method": {"name": "r²SCAN", "program": "dft", "known_error": "Its classing of a given order agreed with a second analysis for all 137 antiferromagnets in our tests, so it is as sure as the calculated order and structure."}, "notes": ["In the calculated order, spins are opposed in all of the Fe–Mn pairs at 2.97 Å and in none of the Fe–Fe pairs at 4.13 Å. The real crystal's pattern can be another.", "The remaining notes are on the crystal's structure and ground state.", "r²SCAN puts the magnetic metals Cr, Fe and Co too low in energy beside many of their compounds, so one that has been made can seem unstable, most of all where that element is among its competing phases.", "r²SCAN can give a metal moments that are too large, or that the real one lacks, and can choose the wrong order."], "caution": "The crystal's structure or ground state is in some doubt; see the notes after the results.", "structure": {"cell": {"a": 4.128, "b": 4.26, "c": 17.346}, "sites": [["La", "2a", 0, 0, 0], ["La", "2b", 0.5, 0, 0.2055], ["Mn", "2a", 0, 0, 0.3522], ["Fe", "2b", 0.5, 0, 0.8529], ["Si", "2a", 0, 0, 0.6376], ["Si", "2a", 0, 0, 0.7828], ["Si", "2b", 0.5, 0, 0.4241], ["Si", "2b", 0.5, 0, 0.5675]], "relaxed_in": "r²SCAN", "starting_structure": "a calculated one from the Open Quantum Materials Database"}, "values": {"is_altermagnet": false, "largest_spin_moment_within_a_sphere_μB": 3.34}, "ground_state": {"method": "r²SCAN", "program": "dft", "energy_above_hull_meV_per_atom": 15, "magnetic_order": "antiferromagnetic", "kind_of_order_is_decided_in_this_method": false}, "notes_on_the_results": {"notes": ["It isn't an altermagnet, since a translation takes one spin's atoms to the other's, which makes the two spins' bands the same at every k-point. None of the orders that were searched is one.", "The remaining notes are on the crystal's structure and ground state.", "The magnetic order is undecided, since the lowest states are too close to rank with confidence.", "Against the structure on which the magnetic orders were first compared, the lowest one's relaxation strains the crystal by up to 1.8% and shifts atoms by up to 0.06 Å."]}}